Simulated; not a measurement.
{"material": "amorphous SiO₂", "defect": "interstitial F", "method": "These results are calculated by density functional theory, in the hybrid HSE06 unless a key names another functional. The film is modelled by 6 periodic cells, with no surface, which were chosen from 12 for a low energy, a wide gap and few dangling bonds. First the learned potential PET-MAD-S 1.6 quenched them from the melt at about 80 K/ps, with springs to keep hot anions from pairing. r²SCAN then aged each by keeping whichever of over 100 local disturbances lowered it, and r²SCAN+rVV10 relaxed it to zero stress. Plain r²SCAN then relaxed its atoms once more. Each site is a random hollow of a cell. The film only relaxes about the defect, and isn't melted or annealed with it, so an impurity that was there during growth may be bonded otherwise. The search can move the defect by a bond or more, and to another place at each charge. Our plane-wave PAW DFT code relaxed each charge at fixed volume and spin, first in r²SCAN (500 eV) from distorted starts and from the neighbouring charges' structures, and then in HSE06 (450 eV) from the best of those, at the k-point (¼, ¼, ¼), with Γ too for the band edges. Spin–orbit coupling and zero-point motion are left out. Charged cells have Kumagai and Oba's correction, and vertical levels that of Gake et al., both in our own code, with the film's dielectric constants from perturbation theory in r²SCAN, at Γ in one to three of its cells.", "known_error": "In our tests, mostly on vacancies, H and main-group guests in oxides and nitrides, a site's thermodynamic level in HSE06 moved by 0.05 eV in VASP at the same structures (root mean square), by 0.2 in a cell four times as large, and by 0.2 with 60% more starts, which moved a mean of six sites by 0.1. Most hardly moved, and a few by 1 eV or more. Those starts moved HSE06's vertical levels by 0.4 eV, and formation energies in both HSE06 and r²SCAN by 0.2, apart from two sites in Si₃N₄. Where we compared them, HSE06's gaps of such cells lay from about 1.5 eV under measured ones (SiO₂ and AlN) to about 1 over (Nb₂O₅), so whether a level near an edge is in a real film's gap isn't settled.", "check_against_measurements": "In HSE06, eleven vertical levels in amorphous oxides were 0.9 eV from measured absorption, photoemission and detrapping energies (root mean square), which misses our bar of 0.6, though an absorption also has the attraction that these leave out. The error in a change was 1.2 eV, against 2.1 for predicting none. HSE06's thermodynamic levels in two silicate glasses failed against redox potentials in melts: under 80% of pairs were in order, and changes were worse than predicting none. A melt compensates each charge and these cells don't, and the errors follow the defect's charge, by about 1 eV for each unit.", "warnings": ["Some of these results are doubtful; see the notes after them."], "definitions": "A level is the Fermi level at which two relaxed charges are equal in energy, whatever barrier lies between them. A vertical level keeps the atoms of its first charge, and has no attraction between electron and hole. Each method's edges are its own highest filled and lowest empty levels of the same cell with nothing added. They can be tail states, and they and the film's own traps can lie on the miscoordinated atoms that a fast quench leaves. U is the level at which a charge gains an electron less that at which it loses one. It is given only at sites where every carrier is on or beside the defect, so its mean needn't be the difference of the mean levels. A carrier counts as spread if under about half of it lies in a sphere of 15 atoms' volume. So small a cell can't hold a shallow, hydrogen-like state. A state with no unpaired electron is spin-restricted. Each method has its own state of each charge, which is the lowest that it found, except that one with a spread carrier has to be 0.7 eV lower to count, and one with a carrier trapped elsewhere 0.5 eV. Charges that weren't tried can be lower, as the film itself can trap further carriers. A bond is any contact within 0.45 Å of the covalent radii's sum that no third atom bridges at over 80°. Formation energies have the Fermi level at the method's own valence edge, and exchange atoms with F₂ molecules. They leave out what the glass itself gained, where undoing the defect shows a gain. An atom's spin or share is that in its Voronoi cell.", "charges_tried": ["0", "−1"], "site": "4 of 6", "place_angstrom": [5.07, 6.54, 0.72], "the_host_cells_atoms_by_number_of_bonds_in_r2scan": {"O": {"2": 72}, "Si": {"4": 36}}, "structure_before_relaxing_made_from_the_r2scan_host": {"lattice_angstrom": [[11.41, 0.223, 0.147], [0.223, 12.046, -0.093], [0.147, -0.094, 12.041]], "positions_angstrom": {"O1": [6.45, 6.72, 9.76], "O2": [2.23, 5.91, 9.3], "O3": [4.02, 2.93, 5.45], "O4": [10.4, 8.56, 7.47], "O5": [5.74, 7.65, 3.22], "O6": [7.11, 5.96, 4.76], "O7": [0.32, 7.21, 5.34], "O8": [8.82, 6.35, 10.98], "O9": [1.37, 2.46, 5.57], "O10": [2.19, 7.84, 0.59], "O11": [10.82, 7.59, 9.81], "O12": [8.54, 3.82, 3.38], "O13": [9.56, 9.75, 0.67], "O14": [0.62, 6.13, 2.06], "O15": [2.11, 3.49, 10.1], "O16": [2.99, 0.72, 0.73], "O17": [9.32, 1.79, 11.4], "O18": [7.53, 3.39, 10.34], "O19": [2.1, 5.39, -0.1], "O20": [8.38, 8.29, 9.2], "O21": [4.98, 0.57, 4.84], "O22": [0.73, 9.84, 1.33], "O23": [10.17, 10.09, 9.67], "O24": [11.16, 5.97, 7.54], "O25": [3.62, 11.52, 2.97], "O26": [10.0, 3.88, 6.52], "O27": [7.49, 8.54, 4.92], "O28": [10.43, 8.42, 2.69], "O29": [8.2, 3.86, 0.78], "O30": [3.13, 5.92, 2.19], "O31": [2.86, -0.24, 10.22], "O32": [2.95, 11.1, 7.57], "O33": [11.42, 5.29, 10.76], "O34": [10.65, 7.32, 0.34], "O35": [8.27, 2.16, 5.46], "O36": [7.47, 8.48, 11.68], "O37": [3.11, 10.21, 0.08], "O38": [9.35, 5.94, 2.15], "O39": [6.85, 1.59, 12.06], "O40": [8.44, 2.44, 8.03], "O41": [0.8, 11.22, 8.96], "O42": [5.89, 10.27, 3.75], "O43": [2.76, 7.3, 4.4], "O44": [5.35, 11.64, 11.32], "O45": [9.19, 6.81, 5.99], "O46": [11.1, 11.71, 11.49], "O47": [2.26, 4.69, 4.49], "O48": [6.73, 4.58, 8.16], "O49": [2.59, 4.38, 7.09], "O50": [1.54, 11.88, 5.49], "O51": [7.61, 9.15, 2.22], "O52": [5.39, 0.44, 1.81], "O53": [3.8, 2.08, 2.99], "O54": [6.28, 2.6, 3.87], "O55": [11.81, 1.99, 10.95], "O56": [10.29, 11.2, 2.79], "O57": [11.46, 3.49, 8.66], "O58": [3.84, 10.42, 5.31], "O59": [6.74, 5.4, 2.25], "O60": [1.11, 9.35, 10.81], "O61": [11.14, 1.33, 4.03], "O62": [2.44, 7.03, 6.97], "O63": [10.72, 1.42, 1.46], "O64": [1.68, 9.3, 5.96], "O65": [4.7, 5.42, 4.09], "O66": [1.8, 1.4, 8.53], "O67": [9.22, 4.8, 8.84], "O68": [4.54, 5.96, 8.07], "O69": [8.6, 1.27, 3.06], "O70": [7.46, 11.13, 0.4], "O71": [6.77, 7.05, 7.12], "O72": [10.57, 1.37, 6.57], "Si73": [7.89, 2.45, 3.93], "Si74": [8.23, 4.77, 2.11], "Si75": [3.82, 0.72, 2.11], "Si76": [6.12, 0.23, 0.39], "Si77": [1.97, 6.35, 1.17], "Si78": [8.0, 2.65, 11.69], "Si79": [2.95, 5.78, 7.85], "Si80": [3.76, 11.54, 11.54], "Si81": [0.41, 1.15, 5.37], "Si82": [2.25, 11.88, 8.77], "Si83": [7.95, 3.77, 8.85], "Si84": [1.83, 7.72, 5.65], "Si85": [2.46, 10.69, 6.08], "Si86": [10.61, 7.2, 6.61], "Si87": [1.05, 2.46, 9.49], "Si88": [10.56, 6.99, 1.92], "Si89": [4.66, 11.19, 4.19], "Si90": [10.52, 4.55, 7.9], "Si91": [2.54, 3.59, 5.66], "Si92": [7.95, 9.63, 0.71], "Si93": [9.93, 8.66, 9.0], "Si94": [10.43, 6.55, 10.97], "Si95": [10.15, 0.79, 2.86], "Si96": [11.5, 10.68, 10.33], "Si97": [10.6, 9.87, 1.92], "Si98": [6.05, 6.09, 3.54], "Si99": [10.74, 1.23, 11.89], "Si100": [1.75, 9.32, 0.18], "Si101": [3.17, 5.84, 3.8], "Si102": [6.7, 8.92, 3.54], "Si103": [7.73, 7.46, 10.43], "Si104": [1.66, 4.98, 10.49], "Si105": [4.8, 2.09, 4.31], "Si106": [9.32, 2.41, 6.65], "Si107": [7.63, 7.13, 5.74], "Si108": [6.13, 6.09, 8.27], "F109": [5.07, 6.54, 0.72]}}, "gap_in_hse06_ev": 7.47, "gap_in_r2scan_ev": 6.37, "levels": [{"charges": "0/−1", "above_valence_edge_in_hse06_ev": 2.31, "below_conduction_edge_in_hse06_ev": 5.16, "above_valence_edge_in_r2scan_ev": 1.42, "notes_on_hse06": ["Here a carrier lies mainly on the film's atoms beyond the defect's first neighbours at charge 0, in a trap that the film has anyway or that the defect made."]}], "states_in_hse06": [{"charge": "0", "unpaired_electrons": 1, "carriers": "some trapped elsewhere in the film", "lowest_of_the_charges_tried_at_fermi_levels": "below 2.31 eV", "formation_energy_in_hse06_ev": -0.27, "formation_energy_in_r2scan_ev": -0.43, "bonds_of_the_added_F": "Si at 1.57 Å", "atoms_with_most_spin": [{"atom": "O20", "spin": 0.94, "from_the_added_atom_angstrom": 4.9, "bonds": "Si at 1.65 Å"}], "other_minima": [{"uncorrected_energy_over_this_in_hse06_ev": 0.76, "unpaired_electrons": 1, "carriers": "on or beside the defect"}], "unpaired_electrons_tried_in_either_method": [1], "starts": {"HSE06": 2, "r²SCAN": 23}, "largest_force_ev_per_angstrom": 0.038, "relaxed_positions_of_atoms_that_moved_over_0.15_angstrom": {"O1": [6.63, 6.83, 9.67], "O8": [8.61, 6.03, 11.28], "O11": [9.94, 7.55, 9.75], "O15": [1.98, 3.56, 10.06], "O17": [9.23, 1.61, 11.47], "O20": [8.06, 9.18, 8.55], "O33": [11.34, 5.5, 10.61], "O34": [10.46, 7.36, 0.28], "O36": [7.65, 8.46, 11.62], "O55": [11.68, 2.09, 11.0], "O66": [1.64, 1.38, 8.58], "Si93": [9.64, 8.86, 8.88], "Si94": [10.13, 6.53, 10.96], "Si103": [7.27, 6.96, 11.14], "F109": [6.02, 6.51, 0.07]}}, {"charge": "−1", "unpaired_electrons": 0, "lowest_of_the_charges_tried_at_fermi_levels": "above 2.31 eV", "formation_energy_in_hse06_ev": 2.04, "formation_energy_in_r2scan_ev": 0.99, "correction_included_in_hse06_ev": 0.37, "bonds_of_the_added_F": "Si at 1.64 Å", "other_minima": [{"uncorrected_energy_over_this_in_hse06_ev": 0.65, "unpaired_electrons": 0}], "unpaired_electrons_tried_in_either_method": [0], "starts": {"HSE06": 2, "r²SCAN": 19}, "largest_force_ev_per_angstrom": 0.039, "relaxed_positions_of_atoms_that_moved_over_0.15_angstrom": {"O1": [6.41, 6.67, 9.61], "O4": [10.21, 8.55, 7.53], "O13": [9.64, 9.89, 0.74], "O20": [8.28, 8.12, 9.35], "O36": [7.64, 8.73, 11.59], "O39": [6.72, 1.67, 12.03], "O55": [11.69, 2.08, 11.0], "O68": [4.56, 5.91, 7.89], "O70": [7.55, 11.3, 0.44], "Si92": [8.03, 9.77, 0.69], "Si93": [9.76, 8.59, 9.09], "Si103": [7.54, 7.28, 10.7], "F109": [6.5, 6.72, -0.13]}}], "notes_on_the_results": {"warnings": ["HSE06 often shares a hole between two O in silica, as at five of our six sites of Al there, where spin resonance finds it on one."]}}